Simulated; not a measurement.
{"formula": "LiGaRh4O8", "space_group": "F-43m", "property": "Raman spectrum", "method": {"name": "harmonic modes at Γ, from force constants, Born charges and Raman tensors by perturbation theory in r²SCAN, with Placzek's formula for a powder's areas at 532 nm and 300 K, off resonance", "program": "The DFT code, with our own scripts for the modes, their symmetries and their areas", "known_error": "In our tests on 40 insulators, half of 110 measured Raman lines were met within 1.4%, and nine in ten within 7%; the line of largest area was the one that is measured strongest in 8 of 10 crystals (whose spectra we took from memory), and no efficiency was set against a measured one."}, "notes": ["Strongest means of largest area. Widths aren't calculated, and a narrow line may stand taller.", "Only a few kinds of bond are examined in naming a mode's motion, so it may also stretch others.", "Stability away from Γ wasn't calculated.", "The remaining notes are on the crystal's structure and ground state.", "In our tests on compounds of Rh, Ir, Pd, Pt or Au with oxygen or a halogen, the gap in r²SCAN was typically 30 to 50% narrower than HSE06's, which may itself be too wide."], "caution": "Some of these results are doubtful; see the notes after them.", "structure": {"cell": {"a": 8.472}, "sites": [["Li", "4a", 0, 0, 0], ["Ga", "4c", 0.25, 0.25, 0.25], ["Rh", "16e", 0.6269, 0.6269, 0.6269], ["O", "16e", 0.3792, 0.3792, 0.3792], ["O", "16e", 0.8637, 0.8637, 0.8637]], "relaxed_in": "r²SCAN", "starting_structure": "a calculated one from the Materials Cloud three-dimensional crystals database, as copied in the data set Massive Atomic Diversity"}, "values": {"lines_allowed_by_symmetry": 13, "strongest_line_cm-1": 578, "strongest_line_percent_of_area": 42, "strongest_line_efficiency_1e-9_per_cm_per_sr": 2500, "total_efficiency_1e-9_per_cm_per_sr": 5900, "lines": [{"frequency_cm-1": 207, "symmetry": "T2", "area_percent_of_strongest": "<1", "kinetic_energy_and_motion": "Ga 68%, Rh 23%"}, {"frequency_cm-1": 284, "symmetry": "T2", "area_percent_of_strongest": 4, "kinetic_energy_and_motion": "Rh 68%"}, {"frequency_cm-1": 284, "symmetry": "E", "area_percent_of_strongest": 3, "kinetic_energy_and_motion": "Rh 97%"}, {"frequency_cm-1": 377, "symmetry": "T2", "area_percent_of_strongest": "<1", "kinetic_energy_and_motion": "Li 84%"}, {"frequency_cm-1": 387, "symmetry": "A1", "area_percent_of_strongest": 4, "kinetic_energy_and_motion": "Rh 97%"}, {"frequency_cm-1": 442, "symmetry": "E", "area_percent_of_strongest": 8, "kinetic_energy_and_motion": "O 99%; bends GaO₄ groups"}, {"frequency_cm-1": 496, "symmetry": "T2", "area_percent_of_strongest": 7, "kinetic_energy_and_motion": "O 86%; stretches Rh–O"}, {"frequency_cm-1": 503, "symmetry": "E", "area_percent_of_strongest": 86, "kinetic_energy_and_motion": "O 97%; stretches Rh–O"}, {"frequency_cm-1": 529, "symmetry": "T2", "area_percent_of_strongest": 6, "kinetic_energy_and_motion": "O 84%; stretches Rh–O"}, {"frequency_cm-1": 562, "symmetry": "T2", "area_percent_of_strongest": 1, "kinetic_energy_and_motion": "O 91%; stretches Ga–O antisymmetrically"}, {"frequency_cm-1": 573, "symmetry": "T2", "area_percent_of_strongest": "<1", "kinetic_energy_and_motion": "O 92%; stretches Rh–O"}, {"frequency_cm-1": 578, "symmetry": "A1", "area_percent_of_strongest": 100, "kinetic_energy_and_motion": "O 98%; stretches Rh–O"}, {"frequency_cm-1": 622, "symmetry": "A1", "area_percent_of_strongest": 16, "kinetic_energy_and_motion": "O 100%; stretches Ga–O symmetrically"}], "optical_modes_by_where_symmetry_allows_them": {"Raman": "3A1 + 3E", "Raman and infrared": "7T2", "neither Raman nor infrared": "3T1"}, "mean_electronic_permittivity": 6.56}, "ground_state": {"method": "r²SCAN", "program": "dft", "energy_above_hull_meV_per_atom": 11, "magnetic_order": "none"}, "notes_on_the_results": {"notes": ["The line at 503 cm⁻¹ is 86% as strong as the strongest, so a small error could make them change places.", "In the vibration at 578 cm⁻¹, with the largest move of an atom taken as 0.1 Å, the first-order changes of length include +0.04 Å for Ga–O (1.90 Å long), −0.10 Å for Li–O (2.00 Å long) and −0.03 to +0.06 Å for Rh–O (2.01 to 2.10 Å long, and changing most at 2.01).", "For the three strongest lines, the sites with at least 15% of the kinetic energy are: O2 (85%) in the A1 line at 578 cm⁻¹; O2 (95%) in the E line at 503 cm⁻¹; O1 (87%) in the A1 line at 622 cm⁻¹. An element's sites are numbered in the structure's order.", "With a least direct gap of only 1.22 eV in r²SCAN, the Raman strengths are rough, and in our test a gap of 1.2 eV gave ZnO the wrong strongest line. They grow fast as a gap narrows, so any error in the gap shows in them, and a laser of 2.33 eV that is near the real gap, or above it, gives other strengths, by resonance.", "Polar modes are given at their transverse frequencies, with only the Raman area that is scattered within about 15 cm⁻¹ of those. Their longitudinal and oblique waves scatter at other frequencies, up to 637 cm⁻¹, and are left out of the lines, the total and the shares."]}, "run_times": {"this_property": ["r²SCAN DFPT Γ-point phonons, permittivity and Born charges with their ground state (14 atoms, 6×6×6 k-mesh, further k-points of its own for the field's response): 51 s on 16 vCPUs (AMD EPYC).", "r²SCAN DFPT Raman tensors and χ⁽²⁾ with their ground state (14 atoms, 4×4×4 k-mesh, 6×6×6 k-mesh for the density and further k-points of its own for the field's response): 66 s on 16 vCPUs (AMD EPYC).", "Together these used 31 vCPU-minutes."]}}